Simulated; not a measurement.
{"step": "Si–Si + H₂ → Si–H + H–Si", "site": "one of the stack's own Si–Si bonds", "place": "1.0 Å into the Si from interface 1, Si(001) under Si₄O₅N₂", "stack": "Si₄O₅N₂ on Si(001)", "series": ["the reactions of one bond (at Si109–Si110, one of the stack's own Si–Si bonds) in a stack of Si₄O₅N₂ on Si(001), by the reagent"], "model": "The clean cell has 236 atoms and is 11.5 × 11.5 Å in the plane. It repeats 18 Å of Si and 11 Å of amorphous Si₄O₅N₂, with no vacuum. In the plane the Si has r²SCAN's lattice constant (a = 5.444 Å). The film is one small, fully bonded network of about 2.4 g/cm³, which stands in for the glass. The channel's atoms with one, two and three bonds to O or N number 4, 4 and 1 at interface 1, and 4, 5 and 3 at interface 2. The cell is one of 48 networks that were annealed by switching bonds under a model of springs, with six H atoms on chosen sorts of site. The learned potential PET-MAD relaxed the lowest, and r²SCAN chose among eight for a low energy, a clean gap, a small field in the channel and a usual density. The cell was aged until 47 anneals and pushes with PET-MAD proposed nothing that r²SCAN put 0.01 eV lower. r²SCAN then relaxed its atoms and its period. A real interface has many local structures, and this is only one.", "method": "Plane-wave PAW DFT in our DFT code, with waves that fade out about a cutoff of 510 eV and end at 561, the one k-point (¼, ¼, ¼) and 0.01 eV of Gaussian smearing. A model of springs sketched routes for this step, with its possible partners and the sides from which they meet. A learned potential followed those, and proposed 3 routes. The meta-GGA r²SCAN took a single point at each one's top, and relaxed the ends of each, with all atoms free in a fixed lattice. It ran a climbing-image nudged elastic band of five inner images on 1 of them. The screened hybrid HSE06 then relaxed that route's ends and band again. The values in the double range-separated hybrid HISS are single points on HSE06's structures. The values in r²SCAN+rVV10 and the GGA RPBE are single points on r²SCAN's structures. The periodic images of each stage's fitted dipole are removed by this study's own model of layered dielectrics. Every functional's start, top and end were solved with a search for lower electronic states. This is one step at one site of one model, and another mechanism can be lower. The energies have no vibrations, tunnelling or temperature.", "known_errors": "Against 10 measured activation energies of H₂'s reaction with dangling bonds and of the H's loss, with zero-point terms, HSE06 was 0.35 eV off on average (16% of their size). That missed our marks, but beat predicting no change between like cases. The others' mean misses were: HISS 0.36 eV (17%), r²SCAN 0.39 eV (18%). At the Si and Ge of a channel, its barriers counted from H₂ in the gas were on average 0.33 eV too low (21%), and its energies to free an H atom 0.48 eV too high (18%). Some of the measured barriers count from H₂ dissolved in the oxide, which could move that first error by 0.1 eV (6%) either way. Those are all in Si, SiGe, SiC or SiO₂, and no other material's, passivant's or step's energy was checked. In 162 cases drawn at random, a wider search from another seed found a top over 0.1 eV lower in r²SCAN for 11, by up to 1.05 eV (65% of its barrier). In 124 cases, VASP's r²SCAN barrier on the same structures differed by 0.01 eV on average (0.9%).", "conventions": "The reaction energy is the end's less the start's. Each is this route's own local minimum, with the reactants or the products side by side, and their lowest form can lie well under it. Atoms keep their numbers in the clean stack, but for added ones and the site's own H, which follow those, and z runs across the layers. Each near atom is given in one periodic image, so a bond may cross the cell's edge. An IAO charge is an atom's charge in our DFT code's intrinsic atomic orbitals.", "bonds_in_HSE06": {"broken": ["Si109–Si110", "H237–H238"], "formed": ["Si109–H238", "Si110–H237"]}, "barrier_eV": {"HSE06": 2.21, "HISS": 2.34, "r²SCAN": 2.12, "r²SCAN+rVV10": 2.12, "RPBE": 2.21}, "reverse_barrier_eV": {"HSE06": 1.73, "HISS": 1.93, "r²SCAN": 1.66, "r²SCAN+rVV10": 1.65, "RPBE": 1.55}, "reaction_energy_eV": {"HSE06": 0.48, "HISS": 0.41, "r²SCAN": 0.46, "r²SCAN+rVV10": 0.47, "RPBE": 0.66}, "eV over the neutral site alone and H₂ in the gas": {"start": {"HSE06": 0.01, "HISS": -0.01, "r²SCAN": -0.03, "r²SCAN+rVV10": -0.13, "RPBE": 0.19}, "top": {"HSE06": 2.22, "HISS": 2.33, "r²SCAN": 2.1, "r²SCAN+rVV10": 1.99, "RPBE": 2.39}, "end": {"HSE06": 0.48, "HISS": 0.4, "r²SCAN": 0.43, "r²SCAN+rVV10": 0.35, "RPBE": 0.84}}, "agreement_of_the_functionals": {"spread_of_the_barrier": "0.22 eV, or 10% of HSE06's barrier", "all_give_the_reaction_energy_one_sign": true}, "paths": {"HSE06": {"distance_along_it_angstrom": [0.0, 1.62, 3.51, 5.37, 6.9, 7.99, 9.0], "uncorrected_energy_eV": [0.0, 0.02, 0.03, 0.3, 2.21, 0.74, 0.48], "lengths_angstrom": {"Si109–Si110": [2.51, 2.51, 2.51, 2.54, 2.92, 3.37, 3.42], "Si109–H238": [5.42, 4.61, 3.54, 2.53, 1.82, 1.5, 1.51], "Si110–H237": [6.27, 4.98, 3.76, 2.72, 1.72, 1.51, 1.48], "H237–H238": [0.75, 0.74, 0.74, 0.74, 1.1, 1.89, 1.95]}}, "r²SCAN": {"distance_along_it_angstrom": [0.0, 0.78, 1.81, 2.73, 3.51, 4.57, 5.61], "uncorrected_energy_eV": [0.0, 0.01, 0.21, 0.92, 2.12, 0.72, 0.46], "lengths_angstrom": {"Si109–Si110": [2.51, 2.51, 2.54, 2.67, 2.93, 3.34, 3.41], "Si109–H238": [3.59, 3.07, 2.57, 2.19, 1.83, 1.51, 1.51], "Si110–H237": [3.7, 3.35, 2.8, 2.25, 1.73, 1.51, 1.48], "H237–H238": [0.74, 0.74, 0.74, 0.76, 1.1, 1.89, 1.95]}}}, "hydrogen's_vibrations_in_r²SCAN": {"moving_atoms_with_all_others_held": ["H237", "H238"], "harmonic_modes_per_cm": {"start": [106, 206, 221, 283, 312, 4405], "top": ["1207i", 577, 880, 1043, 1385, 1815], "end": [520, 656, 806, 1124, 1993, 2148], "H₂ in the gas": [4437]}, "zero_point_energy_to_add_eV": {"barrier": {"H": 0.01, "D": 0.007}, "top_over_H₂_in_the_gas": {"H": 0.08, "D": 0.06}, "reverse_barrier": {"H": -0.096, "D": -0.068}, "reaction_energy": {"H": 0.106, "D": 0.075}}}, "rates": {"about": "Estimates as (kT/h) exp(−barrier/kT), with any zero-point term above, and with no entropy or tunnelling. They are for atoms that already lie as at that end, so the supply of a reactant isn't in them. A barrier under 0.15 eV has none, nor has a path with no top between its ends, or an end that is held or that lies over a dip. The isotope ratio is from the harmonic partition functions of the modes above. An error of 0.1 eV is a factor of 18 at 125 °C, and of 6 at 400 °C.", "forward at 125 °C": {"log10_per_second": {"HSE06": -15.2, "HISS": -16.8, "r²SCAN": -14.0, "r²SCAN+rVV10": -14.0, "RPBE": -15.2}, "spread_in_decades": 2.8, "rate_over_that_with_D_for_every_moving_H": 2.3}, "forward at 400 °C": {"log10_per_second": {"HSE06": -3.5, "HISS": -4.4, "r²SCAN": -2.8, "r²SCAN+rVV10": -2.8, "RPBE": -3.5}, "spread_in_decades": 1.6, "rate_over_that_with_D_for_every_moving_H": 2.2}, "reverse at 125 °C": {"log10_per_second": {"HSE06": -7.8, "HISS": -10.3, "r²SCAN": -6.9, "r²SCAN+rVV10": -6.8, "RPBE": -5.5}, "spread_in_decades": 4.8, "rate_over_that_with_D_for_every_moving_H": 2.5}, "reverse at 400 °C": {"log10_per_second": {"HSE06": 0.9, "HISS": -0.6, "r²SCAN": 1.4, "r²SCAN+rVV10": 1.5, "RPBE": 2.3}, "spread_in_decades": 2.9, "rate_over_that_with_D_for_every_moving_H": 1.9}}, "electrons_in_HSE06": {"gap of Si, eV": 1.13, "start": {"iao_charges": {"H237": 0.0, "H238": -0.01, "Si109": 0.55, "Si110": 0.55}}, "top": {"iao_charges": {"H237": -0.15, "H238": 0.04, "Si109": 0.52, "Si110": 0.71}, "localised orbitals over the valence edge of Si": [{"eV": -0.36, "spin": "both", "filling": 1.0, "largest_shares": {"H237": 0.09, "Si109": 0.06, "Si101": 0.06, "H238": 0.05}}]}, "end": {"iao_charges": {"H237": -0.14, "H238": -0.17, "Si109": 0.71, "Si110": 0.66}}}, "ends_in_HSE06": {"start": [{"atom": "H237", "bonds_angstrom": {"H238": 0.745}}, {"atom": "H238", "bonds_angstrom": {"H237": 0.745}}, {"atom": "Si109", "bonds_angstrom": {"O222": 1.649, "Si105": 2.386, "Si100": 2.439, "Si110": 2.507}, "bond_angles_degrees": [102.0, 105.8, 106.0, 107.2, 116.8, 117.6]}, {"atom": "Si110", "bonds_angstrom": {"O224": 1.648, "Si101": 2.339, "Si102": 2.379, "Si109": 2.507}, "bond_angles_degrees": [102.0, 104.2, 105.6, 110.6, 111.3, 122.6]}], "end": [{"atom": "H237", "bonds_angstrom": {"Si110": 1.481}}, {"atom": "H238", "bonds_angstrom": {"Si109": 1.506}}, {"atom": "Si109", "bonds_angstrom": {"H238": 1.506, "O222": 1.639, "Si105": 2.337, "Si100": 2.371}, "bond_angles_degrees": [90.9, 92.2, 109.3, 110.8, 119.1, 125.0]}, {"atom": "Si110", "bonds_angstrom": {"H237": 1.481, "O224": 1.665, "Si101": 2.36, "Si102": 2.38}, "bond_angles_degrees": [97.8, 100.5, 106.1, 108.5, 116.4, 127.6]}]}, "near_atoms_in_HSE06_angstrom": {"start": {"H238": [2.18, -0.94, 3.95], "H237": [2.42, -0.42, 4.44], "Si110": [-0.51, 1.15, -0.88], "Si109": [-0.5, -1.35, -0.75], "O222": [-0.23, -2.01, 0.74], "O224": [-0.81, 2.11, 0.42], "Si102": [1.54, 1.75, -1.94], "O231": [-2.63, -0.27, 1.66], "Si105": [1.41, -1.91, -2.06], "O206": [-0.85, 1.38, 2.87], "Si169": [-0.39, 2.65, 1.88], "Si176": [-1.76, -0.01, 3.01], "Si180": [-0.29, -2.68, 2.22], "O191": [-0.89, -1.42, 3.16], "Si101": [-2.33, 1.64, -2.27], "O223": [1.22, 2.95, 1.77], "Si95": [1.49, -0.05, -3.5], "Si100": [-2.47, -2.1, -1.97], "H119": [-0.47, -4.03, -0.79], "Si92": [-2.41, -0.28, -3.56], "N132": [1.27, -3.2, 2.76], "N131": [-3.99, 1.91, 0.6], "Si83": [-0.45, -0.13, -4.84], "H150": [3.94, 1.14, 3.13], "Si112": [-0.46, -5.53, -0.79], "Si147": [1.67, -4.12, 4.27], "O190": [3.43, 1.72, 5.58], "O186": [1.75, -3.69, 5.84], "Si170": [2.5, 1.79, 6.9], "O217": [2.41, 0.31, 7.58], "H146": [4.87, -1.34, 6.54]}, "top, those over 0.1 Å from the start": {"H238": [0.0, 0.0, 0.0], "H237": [0.56, 0.78, 0.53], "Si110": [-0.4, 1.37, -0.76], "Si109": [-0.5, -1.55, -0.82], "O222": [-0.21, -2.13, 0.7], "O224": [-0.96, 2.47, 0.35], "O206": [-0.9, 1.43, 2.78], "Si169": [-0.44, 2.75, 1.86]}, "end, those over 0.1 Å from the start": {"H238": [-0.58, -0.38, -1.25], "H237": [-0.22, 0.58, 0.4], "Si110": [-0.49, 1.56, -0.68], "Si109": [-0.48, -1.85, -0.94], "O224": [-0.87, 2.86, 0.29], "Si105": [1.51, -2.07, -2.14], "O206": [-0.95, 1.51, 2.68], "Si169": [-0.46, 2.88, 1.86], "Si176": [-1.78, 0.07, 2.93], "O191": [-0.84, -1.3, 3.08], "Si101": [-2.3, 1.58, -2.18], "O223": [1.17, 3.02, 1.83], "Si100": [-2.54, -2.26, -2.04]}}, "run_times": ["r²SCAN relaxation in our DFT code (236 atoms): 60 s on 16 vCPUs (AMD EPYC).", "r²SCAN single point with a search for lower states in our DFT code, 4 runs (236 to 238 atoms): 93 to 207 s each on 16 vCPUs (AMD EPYC, Intel Xeon).", "sketches of the reaction's routes from a model of springs: 5 s on 2 vCPUs (AMD EPYC).", "searches for saddles and their ends with a learned potential, and not DFT (238 atoms): 28 s on one shared H100.", "r²SCAN single point in our DFT code, 3 runs (238 atoms): 27 to 47 s each on 16 vCPUs (AMD EPYC, Intel Xeon).", "r²SCAN relaxation of a reaction's end in our DFT code, 6 runs (238 atoms): 88 to 208 s each on 16 vCPUs (AMD EPYC, Intel Xeon).", "r²SCAN elastic band in our DFT code (238 atoms): 545 s on 16 vCPUs (AMD EPYC).", "HSE06 relaxation in our DFT code (236 atoms): 245 s on 16 vCPUs (AMD EPYC).", "HSE06 single point with a search for lower states in our DFT code, 4 runs (236 to 238 atoms): 27 to 37 s each on one H200.", "HSE06 relaxation of a reaction's end in our DFT code, 2 runs (238 atoms): 12 to 27 s each on one H200.", "HSE06 elastic band in our DFT code (238 atoms): 87 s on one H200.", "HISS single point with a search for lower states in our DFT code, 4 runs (236 to 238 atoms): 42 to 48 s each on one H200.", "RPBE single point with a search for lower states in our DFT code, 4 runs (236 to 238 atoms): 62 to 236 s each on 16 vCPUs (AMD EPYC, Intel Xeon).", "r²SCAN+rVV10 single point with a search for lower states in our DFT code, 4 runs (236 to 238 atoms): 93 to 316 s each on 16 vCPUs (AMD EPYC, Intel Xeon).", "r²SCAN displacements of hydrogen in our DFT code, 3 runs (238 atoms): 291 to 468 s each on 16 vCPUs (AMD EPYC, Intel Xeon)."]}